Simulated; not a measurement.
{"formula": "Ca2Ge3O8", "space_group": "C2/m", "property": "surface energy and band edges", "of": {"face": "(1 0 0)", "termination": "Ca, with 4 O at 1.29 Å beneath it as cut"}, "method": {"name": "r²SCAN on a slab, with HSE06 for the band edges that are marked so", "program": "dft", "known_error": "In our tests on ten faces, ionisation energies were on average 0.4 eV off in HSE06 and 0.8 in r²SCAN, and up to 1.1 and 1.7 too low (MgO), and seven faces' affinities 0.3 and 0.4 eV off on average, and up to 0.9 and 1.2; the surface energy is untested."}, "notes": ["The cut breaks 20.7 Ca–O (2.37 to 2.47 Å) bonds per nm², for the two new faces together.", "The slab is bare and stoichiometric. A learned potential (PET-OMat) chose its cut and starting positions, from which r²SCAN relaxed it, with its middle held. A reconstruction may have been missed.", "The remaining notes are on the crystal's structure and ground state.", "The gap in r²SCAN is typically 20 to 30% too narrow, by our tests."], "values": {"surface_energy_J_per_m2": 1.11, "ionisation_energy_eV": 3.42, "electron_affinity_eV": -0.47, "ionisation_energy_hse06_eV": 4.17, "electron_affinity_hse06_eV": -0.89, "tensile_surface_stress_averaged_over_directions_N_per_m": -0.8, "outer_atoms_move_out_from_slab_middle_A": {"Ca": -0.33}}, "structure": {"cell": {"a": 11.143, "b": 5.88, "c": 4.92, "beta": 110.17}, "sites": [["Ca", "4i", 0.2771, 0, 0.8354], ["Ge", "2a", 0, 0, 0], ["Ge", "4h", 0, 0.2642, 0.5], ["O", "4i", 0.0972, 0, 0.4031], ["O", "4i", 0.3948, 0, 0.5387], ["O", "8j", 0.0983, 0.2205, 0.8899]], "relaxed_in": "r²SCAN", "starting_structure": "a calculated one from the Open Quantum Materials Database", "slab": {"atoms": 39, "thickness_A": 15.7, "surface_cell": {"a": 4.92, "b": 5.88, "gamma": 90.0}}}, "ground_state": {"method": "r²SCAN", "program": "dft", "energy_above_hull_meV_per_atom": 18, "magnetic_order": "none"}, "notes_on_the_results": {"notes": ["The slab's lowest empty level lies 0.8 eV below the crystal's conduction band. It isn't counted as a state of the face, since it is bound by under 0.7 eV, if at all, and so probably spreads into the vacuum."]}, "run_times": {"this_property": ["The learned potential PET-OMat, first guess at the structure, which DFT may not use (13 atoms): 10 s on 4 vCPUs (Intel Xeon).", "The learned potential PET-OMat, screening and relaxations of candidate slabs, 3 runs (at most 128 atoms): from 63 s (1 face) to 7.7 min (15 faces) on 16 vCPUs (AMD EPYC), summing to 10 min.", "r²SCAN relaxation in a fixed cell, 6 runs (cell with vacuum): from 11 s (26 atoms, 12 k-points, 5 steps) to 33 s (52 atoms, 9 k-points, 5 steps) on 16 vCPUs (AMD EPYC), summing to 2.2 min.", "r²SCAN single point, 7 runs: from 5 s (13 atoms, 100 k-points) to 26 s (78 atoms, 9 k-points, cell with vacuum) on 16 vCPUs (AMD EPYC), summing to 1.7 min.", "r²SCAN single point, 5 runs: from 5 s (13 atoms, 81 k-points) to 21 s (39 atoms, 6 k-points, cell with vacuum) on 4 vCPUs (AMD EPYC), summing to 68 s.", "r²SCAN single point with band energies, 3 runs (cell with vacuum): from 29 s (39 atoms, 20 k-points, bands at 28 k-points) to 89 s (78 atoms, 9 k-points, bands at 20 k-points) on 16 vCPUs (AMD EPYC), summing to 2.9 min.", "r²SCAN single point with band energies, 2 runs (13 atoms, bands at 1 k-point): 7 s (32 k-points) and 8 s (48 k-points) on 4 vCPUs (AMD EPYC).", "HSE06 single point with band energies (13 atoms, 32 k-points, bands at 4 k-points): 9 s on 16 vCPUs (AMD EPYC).", "HSE06 single point, 3 runs (cell with vacuum): from 2.5 min (26 atoms, 9 k-points) to 13 min (52 atoms, 4 k-points) on 16 vCPUs (AMD EPYC), summing to 21 min.", "Together these used 10 vCPU-hours.", "These runs were for 3 cuts of its faces together."]}}